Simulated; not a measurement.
{"formula": "C6HN2OS4", "space_group": "Fdd2", "property": "electric field gradients and quadrupole couplings", "method": {"name": "r²SCAN+rVV10", "program": "dft", "known_error": "In our tests on 74 crystals, none a known magnet or with a U, 83 quadrupole couplings lay typically 10% from the measured ones, but small ones can be far off, and in four salts with nearly degenerate d orbitals Fe's Mössbauer splittings were mostly 1.6 to 3 times too large."}, "notes": ["The gradients are for atoms at rest. Vzz is the tensor's principal value of largest size. A coupling is the size of eQVzz/h, for the isotope's tabulated quadrupole moment Q (Stone, IAEA, INDC(NDS)-0833, 2021). A site's number counts its element's sites in the structure's order.", "The gradients are those of the magnetic state, whose order, uneven filling of the orbitals or slight distortion can give a site a gradient or an asymmetry that the structure's symmetry forbids. Where it makes a site's atoms differ, the largest is given. An NQR line leaves out the hyperfine field of that order, which would split it.", "Our tests had no ²H, and no ¹⁴N in a molecule. Where water or a CH₃, NH₃ or NH₄ group turns, a measured coupling is an average, and can be far smaller.", "The remaining notes are on the crystal's structure and ground state.", "Without a U, r²SCAN+rVV10 can turn an insulating salt or complex with moments into a metal.", "r²SCAN+rVV10 can give a metal moments that are too large, or that the real one lacks, and can choose the wrong order."], "caution": "Some of these results are doubtful; see the notes after them.", "structure": {"cell": {"a": 26.401, "b": 29.541, "c": 3.865}, "sites": [["C", "16b", 0.0337, 0.1853, 0], ["C", "16b", 0.0522, 0.2283, 0.0763], ["C", "16b", 0.0619, 0.1525, 0.8059], ["C", "16b", 0.1006, 0.2392, 0.9602], ["C", "16b", 0.1117, 0.1635, 0.6646], ["C", "16b", 0.1191, 0.4581, 0.0133], ["H", "16b", 0.0301, 0.252, 0.2269], ["O", "16b", 0.1144, 0.3876, 0.7192], ["N", "16b", 0.0407, 0.1122, 0.7537], ["N", "16b", 0.0732, 0.4713, 0.915], ["S", "16b", 0.015, 0.3963, 0.4159], ["S", "16b", 0.0255, 0.3324, 0.6323], ["S", "16b", 0.0569, 0.0218, 0.5219], ["S", "16b", 0.1218, 0.0409, 0.7885]], "relaxed_in": "r²SCAN+rVV10", "starting_structure": "a measured one from the Crystallography Open Database"}, "values": {"sites": {"C1": {"Vzz_1e21_V_per_m2": -2.5, "asymmetry": 0.36}, "C2": {"Vzz_1e21_V_per_m2": -0.73, "asymmetry": 0.66}, "C3": {"Vzz_1e21_V_per_m2": -1.65, "asymmetry": 0.22}, "C4": {"Vzz_1e21_V_per_m2": -2.45, "asymmetry": 0.35}, "C5": {"Vzz_1e21_V_per_m2": 2.47, "asymmetry": 0.24}, "C6": {"Vzz_1e21_V_per_m2": -1.72, "asymmetry": 0.32}, "H": {"Vzz_1e21_V_per_m2": 2.91, "asymmetry": 0.11, "isotope": "2H", "quadrupole_coupling_size_MHz": 0.201, "highest_NQR_line_MHz": 0.156}, "O": {"Vzz_1e21_V_per_m2": -15.5, "asymmetry": 0.21, "isotope": "17O", "quadrupole_coupling_size_MHz": 9.61, "highest_NQR_line_MHz": 2.86}, "N1": {"Vzz_1e21_V_per_m2": -6.54, "asymmetry": 0.59, "Vzz_axis": "at 47° to its shortest bond (to C)", "isotope": "14N", "quadrupole_coupling_size_MHz": 3.23, "highest_NQR_line_MHz": 2.9}, "N2": {"Vzz_1e21_V_per_m2": -6.92, "asymmetry": 0.46, "Vzz_axis": "at 47° to its shortest bond (to C)", "isotope": "14N", "quadrupole_coupling_size_MHz": 3.42, "highest_NQR_line_MHz": 2.96}, "S1": {"Vzz_1e21_V_per_m2": 24.1, "asymmetry": 0.83, "isotope": "33S", "quadrupole_coupling_size_MHz": 40.5, "highest_NQR_line_MHz": 22.5}, "S2": {"Vzz_1e21_V_per_m2": -17.6, "asymmetry": 0.98, "isotope": "33S", "quadrupole_coupling_size_MHz": 29.6, "highest_NQR_line_MHz": 17.0}, "S3": {"Vzz_1e21_V_per_m2": 23.5, "asymmetry": 0.74, "isotope": "33S", "quadrupole_coupling_size_MHz": 39.4, "highest_NQR_line_MHz": 21.4}, "S4": {"Vzz_1e21_V_per_m2": 17.3, "asymmetry": 0.96, "isotope": "33S", "quadrupole_coupling_size_MHz": 29.0, "highest_NQR_line_MHz": 16.6}}}, "ground_state": {"method": "r²SCAN+rVV10", "program": "dft", "energy_above_hull_meV_per_atom": 340, "magnetic_order": "ferromagnetic", "kind_of_order_is_decided_in_this_method": false}, "notes_on_the_results": {"notes": ["By Löwdin's projections, N1's p orbital along the axis of Vzz holds 1.54 electrons, and the two across it 1.21 each on average; N2's p orbital along the axis of Vzz holds 1.55 electrons, and the two across it 1.19 each on average. These counts move charge from anions to cations, so they compare only between sites with like neighbours, and to about 0.03 electron. In our tests such counts followed large changes of a gradient, but not always those of about 10%.", "At C1, C2, C3, C4, C5, C6, H, O, S1, S2, S3 and S4, a coarser mesh of k-points may change the gradient by up to a quarter, or by 0.04 × 10²¹ V/m² where it is small.", "Where the asymmetry is near 1, Vzz's sign and axis say little.", "The remaining notes are on the crystal's structure and ground state.", "Its volume ends 14% smaller than in the measured structure from which it began. The calculation leaves out thermal and zero-point expansion.", "The magnetic order is undecided, since a rougher run with opposed spins, which are slight within the atomic spheres, ended near or below parallel spins and wasn't followed up.", "The ground state's Fermi level lies about 0.4 eV above a gap of about 0.8 eV, with 4 electrons between them for every 56 atoms."]}, "run_times": {"this_property": ["r²SCAN+rVV10 single point with electric field gradients, 2 runs (56 atoms, spin-polarised): 2.2 min (96 k-points) and 3.4 min (225 k-points) on 16 vCPUs (AMD EPYC).", "r²SCAN+rVV10 single point (56 atoms, 135 k-points, spin-polarised): 9.6 min on 16 vCPUs (Intel Xeon).", "Together these used 4.1 vCPU-hours."]}}